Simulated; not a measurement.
{"formula": "Ag5F6", "space_group": "C2/m", "property": "optical response and colour of a metal", "method": {"name": "r²SCAN", "program": "dft", "known_error": "In our tests on 21 metals, its reflectance near 633 nm missed the measured one by 4 percentage points in the median, but by 19 to 28 in copper, TiN and AuAl₂, and in an earlier test by 38 in VN."}, "notes": ["The spectrum is that of independent particles, without local fields or spin–orbit coupling. The free electrons' damping isn't calculated, but taken as 0.1 eV. The transitions between bands are smeared by 0.1 eV, and their lifetimes, which would smooth peaks and dips, are left out.", "A reflectance is a flat surface's at normal incidence, and the colour is that of its mirror reflection in daylight. They and ε are means over polarisations. The film is free-standing and has that mean ε, and the sunlight is AM1.5G. The sphere is far smaller than the wavelength, and a value for a range is a mean over photon energy. The dip is the lowest clear local minimum from 390 to 750 nm, and its place is only rough.", "r²SCAN puts the filled d bands of Ag too high, so any transitions from them begin too low, in a true metal by some tenths of an eV.", "The lowest plasmon is taken as the first energy at which ε₁ rises through zero with an ε₂ under 2, or under 5 if that zero is sharp. The strongest peak of energy loss can lie far higher."], "caution": "The crystal's structure or ground state is in some doubt; see the notes after the results.", "values": {"unscreened_plasma_energy_of_free_electrons_eV": 1.72, "least_unscreened_plasma_energy_over_polarisations_eV": 0.25, "polarisation_of_plasmon_and_onset": "in the direction in which the crystal conducts best", "lowest_plasmon_eV": 1.64, "interband_onset_eV": null, "width_of_clear_window_above_plasmon_eV": 0.0, "reflectance_percent": {"450 nm": 9, "550 nm": 6, "633 nm": 5, "650 nm": 5}, "permittivity_at_633_nm": {"ε1": 2.0, "ε2": 0.41}, "dip_in_reflectance": {"wavelength_nm": 650, "reflectance_percent": 5}, "interband_ε2": {"0.5 eV": 11, "0.75 eV": 2.0, "1 eV": 1.0, "1.25 eV": 0.94, "1.5 eV": 0.68, "2 eV": 0.37, "3 eV": 1.0, "5 eV": 1.5}, "colour_CIELAB": {"L*": 29, "a*": -1, "b*": -10, "C*": 10}, "sunlight_absorbed_by_an_opaque_piece_percent": 76, "daylight_through_a_10_nm_film_percent": 94, "width_of_hyperbolic_range_eV": 1.26, "absorption_of_a_small_sphere_in_water_um2_per_um3": {"400 to 700 nm": 4.8, "700 to 1350 nm": 20}, "mean_interband_ε2_from_800_to_2500_nm": 1.9}, "structure": {"cell": {"a": 6.484, "b": 9.866, "c": 5.71, "beta": 114.61}, "sites": [["Ag", "2a", 0, 0, 0], ["Ag", "4g", 0, 0.3505, 0], ["Ag", "4h", 0, 0.185, 0.5], ["F", "4i", 0.2138, 0, 0.7185], ["F", "8j", 0.255, 0.3366, 0.7699]], "relaxed_in": "r²SCAN", "starting_structure": "a calculated one from the Open Quantum Materials Database"}, "ground_state": {"method": "r²SCAN", "program": "dft", "energy_above_hull_meV_per_atom": 35, "magnetic_order": "none"}, "notes_on_the_results": {"notes": ["The free electrons' plasma energy is 1.72 eV (2.6 at 52° from a, 1.5 along b and 0.2 at 27° from c). The plasmon is given for light polarised in the direction in which the crystal conducts best. With the transitions between bands, the lowest plasmon lies at 1.64 eV, where that polarisation's ε₁ rises through zero and ε₂, with the free electrons' part, is 1.4.", "For light polarised in the direction in which the crystal conducts best, the ε₂ of the transitions between bands is already over 1 at 0.3 eV, the lowest energy that is looked at, so no onset is given. But it falls under 1 higher up. Counting only energies below 5 eV, it stays there longest from 1.72 eV, and that stretch ends at 3.66 eV. It is over 1 at the plasmon, so no clear window, in which it would stay under 1, opens there.", "At 633 nm, depending on the polarisation, the reflectance runs from 1 to 10%, a contrast of 9 points.", "Between 0.5 and 5 eV, a small sphere of it in water absorbs with its most prominent peak at 1.18 eV, where its cross-section for each volume is 42 μm² per μm³ and ε is −3.4 + 1.4i for the polarisation that absorbs most. The sphere's plasmon needs ε₁ near −3.5 and a small ε₂.", "From 0.3 eV, the lowest energy that is looked at, to 1.56 eV the crystal is hyperbolic: ε₁ is negative for one polarisation and positive for another, and in both larger in size than ε₂. The loss matters least at 0.74 eV, where ε is −15 + 2.4i along b and 3.1 + 0.50i at 26° from c. Its upper end is set by the negative ε₁, and just beyond it ε is −0.30 + 0.33i along b.", "The remaining notes are on the crystal's structure and ground state.", "By the formula's charges, there are holes on its Ag or its anions, which r²SCAN may spread too far. So the real crystal may have moments or a gap, as most other salts with such holes do in our calculations."]}, "run_times": {"this_property": ["r²SCAN single point with independent-particle optics (11 atoms, 392 k-points, 196-point k-mesh for the optics, 120 bands, k·p interpolation between the k-points): 28 s on 16 vCPUs (AMD EPYC)."]}}